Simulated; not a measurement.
{"formula": "Ag2MgBr4", "space_group": "I-42m", "property": "effective masses", "method": {"name": "r²SCAN+rVV10 without spin–orbit coupling or phonons, as the bare bands' conductivity masses, averaged over each edge's carriers at 300 K", "program": "The DFT code and BoltzTraP2 26.3.1", "known_error": "In our tests against HSE06 with spin–orbit coupling, r²SCAN's mean masses were 8% off for the electrons of 12 semiconductors and 13% off for the holes of nine, which were mostly too light."}, "notes": ["A carrier's mass is the harmonic mean over directions.", "The distance to the next band is the least at one k-point, among the states within 0.1 eV of the edge.", "Spin–orbit coupling splits a degenerate valence top, and can make the holes' density-of-states mass lighter.", "The remaining notes are on the crystal's structure and ground state.", "r²SCAN+rVV10 puts Cu's and Ag's filled d levels too high, so such a compound's gap is typically 1 to 2 eV too narrow, and can close."], "values": {"electron_mass_mₑ": 0.32, "electron_masses_by_direction_mₑ": {"in the ab plane": 0.31, "along c": 0.32}, "electron_density_of_states_mass_mₑ": 0.31, "effective_density_of_conduction_states_at_300_K_per_cm3": 4.3e+18, "conduction_bottom_at": "Γ", "distance_to_the_next_conduction_band_eV": 2.57, "hole_mass_mₑ": 2.2, "hole_masses_by_direction_mₑ": {"in the ab plane": 2.0, "along c": 2.7}, "hole_density_of_states_mass_mₑ": 3.3, "effective_density_of_valence_states_at_300_K_per_cm3": 1.5e+20, "valence_top_at": "Γ", "distance_to_the_next_valence_band_eV": 0.0}, "structure": {"cell": {"a": 5.948, "c": 11.828}, "sites": [["Ag", "4d", 0, 0.5, 0.25], ["Mg", "2a", 0, 0, 0], ["Br", "8i", 0.2553, 0.2553, 0.1093]], "relaxed_in": "r²SCAN+rVV10", "starting_structure": "a calculated one, made by putting other elements into a structure from the Materials Project or the Crystallography Open Database and relaxing it with the learned potential PET-OMat"}, "ground_state": {"method": "r²SCAN+rVV10", "program": "dft", "energy_above_hull_meV_per_atom": 87, "magnetic_order": "none"}, "notes_on_the_results": {"notes": ["Two bands meet at the valence top, to within 5 meV."]}, "run_times": {"this_property": ["r²SCAN+rVV10 single point with band energies, 2 runs (7 atoms, 75 k-points): 13 s (bands at 36 k-points) and 15 s (bands at 30 k-points) on 4 vCPUs (Intel Xeon).", "r²SCAN+rVV10 single point with band energies, 4 runs (7 atoms, 75 k-points): from 8 s (bands at 159 k-points) to 15 s (bands at 320 k-points) on 16 vCPUs (Intel Xeon), summing to 45 s.", "BoltzTraP2, band interpolation and Boltzmann transport (7 atoms, 4 bands, 461 irreducible k-points): 14 s on 4 vCPUs (AMD EPYC).", "Together these used 15 vCPU-minutes."]}}